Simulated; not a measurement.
{"title": "SiHCl₃(g) → SiHCl₂* + Cl*, at the two atoms of one dimer (bare Si and bare Si) on otherwise H-covered Si(001)-2×1, with one Sb atom in the nearest like top site that isn't bonded to the site", "sort": "dissociative adsorption", "process": "epitaxy on Si from the vapour, or its doping, pretreatment or contamination", "equation": "SiHCl₃(g) → SiHCl₂* + Cl*", "surface": "H-covered Si(001)-2×1, with one Sb atom in the nearest like top site that isn't bonded to the site: rows of dimers, eight to a cell. Each dangling bond bears H, except on Sb and at the reacting site. The site is the two atoms of one dimer (Si and Si), which are bare. What it costs to uncover a site isn't counted. In the equation, * marks a group on the surface.", "molecules": ["trichlorosilane"], "series": [{"series": "dissociative adsorption, as a guest atom changes (reaction: SiHCl₃(g) → SiHCl₂* + Cl*; crystal: Si; face: (001)-2×1; cover of the other sites: H; at the two atoms of one dimer (bare Si and bare Si))", "what_changes": "a guest atom", "here": "with one Sb atom in the nearest like top site that isn't bonded to the site"}, {"series": "dissociative adsorption, as the reaction changes (crystal: Si; face: (001)-2×1; cover of the other sites: H; a guest atom: with one Sb atom in the nearest like top site that isn't bonded to the site; at the two atoms of one dimer (bare Si and bare Si))", "what_changes": "the reaction", "here": "SiHCl₃(g) → SiHCl₂* + Cl*"}], "method": {"slab": "The slab has 7 atomic layers, and was built at the bulk's r²SCAN+rVV10 lattice constants. Its lowest two layers are held, as is the underside's ending of H. The top's reconstruction and cover were chosen, and weren't tested against others. For this record DFT relaxed all but the 64 held atoms of the slab's 157 (Si₁₁₁SbH₄₅), in a periodic cell of 15.37 by 15.37 Å at 90° (2.36 nm²) that is 27.5 Å high.", "dft": "Plane-wave PAW DFT in our DFT code, with a cutoff of 510 eV (around which the plane waves fade out), the single k-point (0.25, 0.25), Gaussian smearing of 0.02 eV and a dipole correction. Each gas is one molecule in a box, at the same cutoff. Structures were converged on r²SCAN+rVV10's own forces, to 0.03 eV/Å unless a doubt says otherwise, by our optimiser, in which a learned potential only chooses the next point. Each energy is then a single point with a search for lower electronic states, magnetic ones included. The values in HSE06-D3(BJ), rev-vdW-DF2 and RPBE are such single points on r²SCAN+rVV10's structures, and not those methods' own minima or saddles. RPBE has no dispersion term, so can put a state that dispersion binds, as it does a large adsorbed molecule, far too high.", "search": "Paths were searched with the potential PET-MAD (PET-MAD-S 1.6, learned from r²SCAN without spin), with D3(BJ) added. From 2 choices of reacting atoms it relaxed 112 poses with the bonds half made, tried to climb from 16 of them to saddles, and drove the bonds from 10 other starts, and found 10 paths, repeats included. 3 of the lowest paths were then tried in DFT. The record gives one that runs downhill from the gas if there is one, and otherwise the lowest, preferring those without side reactions. Each saddle has a negative curvature in DFT, and was followed down on both sides. A lower path, or another reaction altogether, may exist. Any barrier between the gas and the path's start wasn't searched for in DFT.", "zero_point_terms": "They are harmonic, from the vibrations of 11 atoms at and around the reacting bonds, with all the others held. Each is for r²SCAN+rVV10's own states, and needn't suit a method whose value is between others.", "warnings": "The optimiser's points go through the program's interface for dynamics, which can warn of a trajectory's energy whenever the search jumps to an unrelated structure. A real change of electronic state at a given structure shows against its single point, and is then listed as a doubt."}, "known_errors": ["This sort of step missed our check against measurements. Against 3 measured activation energies of hydrides' and HCl's sticking on Si(001) and Ge(001), with zero-point terms added and the lowest of our mechanisms for each, r²SCAN+rVV10 was off by 0.33 eV on average (98% of their mean size), and too low in each. On the same structures the error was 0.26 eV (77%) in HSE06-D3(BJ), 0.21 eV (62%) in rev-vdW-DF2, 0.19 eV (57%) in RPBE. An apparent activation energy of sticking is only a rough measure of the saddle's energy from the gas.", "In 94 random steps of this kind, a second search with two to four times the tries found a path more than 0.1 eV lower, or one with no barrier, in 6, where barriers averaged 1.0 eV. Six slower ones hadn't ended, and neither search can find a mechanism that wasn't among its routes.", "On our structures, mostly of non-metals, VASP's single points repeated 133 of r²SCAN+rVV10's barriers to 0.008 eV on average (1% of their mean size), and 159 reaction energies to 0.012 eV (1%). A finer k-mesh moved such values by under 0.01 eV on average (under 1%), and by 0.17 eV at most.", "Energies are electronic ones, extrapolated to no smearing, with no zero-point, thermal or entropy terms and no spin–orbit coupling. They hold for this slab and coverage, and the slab's size wasn't varied for this case."], "reacting_bonds": {"site_and_mechanism": "SiHCl₂ goes to a surface Si atom and Cl to the other", "bonds_to_form": ["Si158–Si12", "Cl159–Si11"], "bonds_to_break": ["Si158–Cl159"]}, "outcome": "One saddle was found on the path.", "values": [{"quantity": "barrier", "definition": "The energy of the saddle less that of the path's start.", "eV": {"r²SCAN+rVV10": 0.18, "HSE06-D3(BJ)": 0.13, "rev-vdW-DF2": 0.2, "RPBE": 0.29}, "agreement": "The slab's 3 methods with dispersion span 0.07 eV, or 39% of r²SCAN+rVV10's value.", "zero_point_term_to_add_eV": {"r²SCAN+rVV10": -0.01}}, {"quantity": "saddle's energy from the gas", "definition": "The energy of the saddle less that of the reactants apart. It's negative where the saddle lies below the gas's level.", "eV": {"r²SCAN+rVV10": -0.21, "HSE06-D3(BJ)": -0.42, "rev-vdW-DF2": -0.21, "RPBE": 0.42}, "agreement": "The slab's 3 methods with dispersion agree on the sign, and span 0.21 eV, or 100% of r²SCAN+rVV10's value. RPBE, without dispersion, has the opposite sign to r²SCAN+rVV10.", "zero_point_term_to_add_eV": {"r²SCAN+rVV10": 0.0}}, {"quantity": "reverse barrier", "definition": "The energy of the saddle less that of the path's end.", "eV": {"r²SCAN+rVV10": 2.23, "HSE06-D3(BJ)": 2.24, "rev-vdW-DF2": 2.09, "RPBE": 1.94}, "agreement": "The slab's 3 methods with dispersion span 0.15 eV, or 7% of r²SCAN+rVV10's value.", "zero_point_term_to_add_eV": {"r²SCAN+rVV10": -0.03}}, {"quantity": "largest rise", "definition": "Each method's own largest rise from one state to a later one, between the reactants and the products, among the states that it calculated. In r²SCAN+rVV10 it's from the path's start to the saddle.", "eV": {"r²SCAN+rVV10": 0.18, "HSE06-D3(BJ)": 0.13, "rev-vdW-DF2": 0.2, "RPBE": 0.42}, "agreement": "The slab's 3 methods with dispersion span 0.07 eV, or 39% of r²SCAN+rVV10's value.", "zero_point_term_to_add_eV": {"r²SCAN+rVV10": -0.01}}, {"quantity": "adsorption energy", "definition": "The energy of the path's start less that of the reactants apart. It's negative where the gas binds, before it reacts. Only places near the reacting sites were searched.", "eV": {"r²SCAN+rVV10": -0.39, "HSE06-D3(BJ)": -0.55, "rev-vdW-DF2": -0.4, "RPBE": 0.13}, "agreement": "The slab's 3 methods with dispersion agree on the sign, and span 0.16 eV, or 41% of r²SCAN+rVV10's value. RPBE, without dispersion, has the opposite sign to r²SCAN+rVV10.", "zero_point_term_to_add_eV": {"r²SCAN+rVV10": 0.01}}, {"quantity": "reaction energy", "definition": "The energy of the path's end less that of the reactants apart. It's negative where the step releases energy. The product is the minimum in which this path ends, and may not be the lowest.", "eV": {"r²SCAN+rVV10": -2.44, "HSE06-D3(BJ)": -2.65, "rev-vdW-DF2": -2.29, "RPBE": -1.52}, "agreement": "The slab's 3 methods with dispersion agree on the sign, and span 0.36 eV, or 15% of r²SCAN+rVV10's value. RPBE, without dispersion, has the same sign as r²SCAN+rVV10.", "zero_point_term_to_add_eV": {"r²SCAN+rVV10": 0.03}}, {"quantity": "reaction energy to the lowest product found", "definition": "The same equation's energy, to the lowest product of a separate search over sites and conformers, which a learned potential proposed and DFT relaxed. No path to that product was calculated. This case's series take this value. Its route or site, before it relaxed: SiHCl₂ goes to a surface Si atom and Cl to the other. In it Si11 is bonded to Cl159, Si27, Si23 and Si12; Si12 is bonded to Si158, Si28, Si24 and Si11; Si158 is bonded to H162, Cl160, Cl161 and Si12; Cl159 is bonded to Si11.", "eV": {"r²SCAN+rVV10": -2.49, "HSE06-D3(BJ)": -2.73, "rev-vdW-DF2": -2.35, "RPBE": -1.51}, "agreement": "The slab's 3 methods with dispersion agree on the sign, and span 0.38 eV, or 15% of r²SCAN+rVV10's value. RPBE, without dispersion, has the same sign as r²SCAN+rVV10."}], "rate_constants": {"about": "log₁₀ of rates in s⁻¹ over one saddle at one site, by harmonic transition-state theory. Each takes its method's energies, and r²SCAN+rVV10's quantum vibrations of the atoms that the zero-point terms cover, with those under 50 cm⁻¹ raised to that. The spread is that of the methods with dispersion. It isn't the whole error, since tunnelling, other paths, anharmonic motion and the other atoms' entropy are left out. None is given where a barrier is too low for the theory, or from a molecule that the method binds by under 3kT. They haven't been checked against measurements, and aren't rates of growth or etching.", "tables": [{"of": "From the gas over the saddle. It's for a free site and an ideal gas at 1 Torr, and holds while adsorbed molecules mostly desorb again. None is given where they would mostly fill the site.", "rates": [{"celsius": 400, "log10_per_second": {"r²SCAN+rVV10": 2.1, "HSE06-D3(BJ)": 3.7, "rev-vdW-DF2": 2.1, "RPBE": -2.6}, "spread_in_decades": 1.6}, {"celsius": 600, "log10_per_second": {"r²SCAN+rVV10": 2.0, "HSE06-D3(BJ)": 3.2, "rev-vdW-DF2": 1.9, "RPBE": -1.7}, "spread_in_decades": 1.3}, {"celsius": 800, "log10_per_second": {"r²SCAN+rVV10": 1.9, "HSE06-D3(BJ)": 2.9, "rev-vdW-DF2": 1.9, "RPBE": -1.1}, "spread_in_decades": 1.0}, {"celsius": 1000, "log10_per_second": {"r²SCAN+rVV10": 1.9, "HSE06-D3(BJ)": 2.7, "rev-vdW-DF2": 1.9, "RPBE": -0.6}, "spread_in_decades": 0.8}]}, {"of": "From the path's start over the saddle. The molecule can desorb instead, so this doesn't rank gases by how readily they react.", "rates": [{"celsius": 400, "log10_per_second": {"r²SCAN+rVV10": 10.5, "HSE06-D3(BJ)": 10.8, "rev-vdW-DF2": 10.4, "RPBE": null}, "spread_in_decades": 0.4}, {"celsius": 600, "log10_per_second": {"r²SCAN+rVV10": 10.8, "HSE06-D3(BJ)": 11.0, "rev-vdW-DF2": 10.7, "RPBE": null}, "spread_in_decades": 0.3}, {"celsius": 800, "log10_per_second": {"r²SCAN+rVV10": 11.0, "HSE06-D3(BJ)": 11.2, "rev-vdW-DF2": 10.9, "RPBE": null}, "spread_in_decades": 0.3}, {"celsius": 1000, "log10_per_second": {"r²SCAN+rVV10": 11.1, "HSE06-D3(BJ)": 11.3, "rev-vdW-DF2": 11.0, "RPBE": null}, "spread_in_decades": 0.3}]}, {"of": "Backwards from the path's end over the saddle.", "rates": [{"celsius": 400, "log10_per_second": {"r²SCAN+rVV10": -3.8, "HSE06-D3(BJ)": -3.9, "rev-vdW-DF2": -2.8, "RPBE": -1.7}, "spread_in_decades": 1.1}, {"celsius": 600, "log10_per_second": {"r²SCAN+rVV10": 0.0, "HSE06-D3(BJ)": -0.1, "rev-vdW-DF2": 0.8, "RPBE": 1.6}, "spread_in_decades": 0.9}, {"celsius": 800, "log10_per_second": {"r²SCAN+rVV10": 2.4, "HSE06-D3(BJ)": 2.3, "rev-vdW-DF2": 3.0, "RPBE": 3.7}, "spread_in_decades": 0.7}, {"celsius": 1000, "log10_per_second": {"r²SCAN+rVV10": 4.0, "HSE06-D3(BJ)": 4.0, "rev-vdW-DF2": 4.6, "RPBE": 5.1}, "spread_in_decades": 0.6}]}]}, "notes": ["HSE06-D3(BJ)'s values are less sure, since the program warned of the surface before the step and the path's start (dispersion reference change)."], "states": {"about": "All of these are r²SCAN+rVV10's, unless a key names another method. An atom's number is its place in the cell, and a bonded neighbour is any atom within about 1.3 times the sum of the covalent radii, which at a saddle can be a mere contact. Energies count from the surface before the step, with any arriving gas far away. An imaginary wavenumber is from DFT's curvature along a direction that the optimiser's model gave, so its size is a lower limit. Stiff vibrations are the harmonic ones above 1300 cm⁻¹, of the atoms around the reacting bonds alone. Bader's charges are left out where their basins were doubtful, and on a slab with covalent bonds between like atoms, where their signs can mislead. Löwdin's are on another scale, and are too positive by the electrons that their orbitals miss, as their mean shows. A slab's gap and edges are those of the whole thin slab at its k-points, surface states and underside included, so they aren't the material's own. Those points omit Γ, so they can overstate even the slab's gap, and serve only to compare states. Where a molecule has no bound empty level, its LUMO is a state of its box. The dipole is the whole cell's, and is positive where its positive end is on top.", "in_order": [{"state": "the surface before the step", "is": "a minimum", "bonded_neighbours_Å": {"Si11": "Si12 2.29, Si27 2.37, Si23 2.37", "Si12": "Si11 2.29, Si28 2.33, Si24 2.33"}, "loewdin_charges_e": {"Si11": -0.14, "Si12": 0.22, "mean of all atoms": 0.04}, "gap_eV": {"r²SCAN+rVV10": 1.16, "HSE06-D3(BJ)": 1.54}, "band_edges_from_the_vacuum_eV": {"r²SCAN+rVV10": {"highest_filled": -5.14, "lowest_empty": -3.99}, "HSE06-D3(BJ)": {"highest_filled": -5.33, "lowest_empty": -3.78}}, "dipole_e_Å": 0.11}, {"state": "the arriving gas", "is": "a molecule of SiHCl₃", "lengths_Å": {"Si158–Cl159": 2.03}, "stiff_vibrations_per_cm": [2303], "bonded_neighbours_Å": {"Si158": "H162 1.47, Cl161 2.03, Cl159 2.03, Cl160 2.03", "Cl159": "Si158 2.03"}, "loewdin_charges_e": {"Si158": 1.09, "Cl159": -0.22, "mean of all atoms": 0.07}, "homo_lumo_gap_eV": {"r²SCAN+rVV10": 7.45, "HSE06-D3(BJ)": 8.21}}, {"state": "the path's start", "is": "a minimum", "energy_eV": -0.39, "lengths_Å": {"Si158–Si12": 4.0, "Cl159–Si11": 3.03, "Si158–Cl159": 2.06}, "stiff_vibrations_per_cm": [2311], "bonded_neighbours_Å": {"Si11": "Si27 2.32, Si12 2.33, Si23 2.33", "Si12": "Si11 2.33, Si24 2.38, Si28 2.38", "Si158": "H162 1.46, Cl160 2.02, Cl161 2.03, Cl159 2.06", "Cl159": "Si158 2.06"}, "loewdin_charges_e": {"Si11": 0.23, "Si12": -0.19, "Si158": 1.07, "Cl159": -0.18, "mean of all atoms": 0.04}, "gap_eV": {"r²SCAN+rVV10": 1.32, "HSE06-D3(BJ)": 1.72}, "dipole_e_Å": 0.24}, {"state": "the saddle", "is": "a saddle", "energy_eV": -0.21, "lengths_Å": {"Si158–Si12": 3.08, "Cl159–Si11": 2.4, "Si158–Cl159": 2.16}, "angles_deg": {"Cl159–Si158–Si12": 82, "Si158–Cl159–Si11": 102}, "imaginary_wavenumber_per_cm": 97, "stiff_vibrations_per_cm": [2302], "bonded_neighbours_Å": {"Si11": "Si27 2.33, Si23 2.34, Si12 2.36, Cl159 2.40", "Si12": "Si11 2.36, Si28 2.38, Si24 2.38", "Si158": "H162 1.46, Cl160 2.03, Cl161 2.07, Cl159 2.16", "Cl159": "Si158 2.16, Si11 2.40"}, "loewdin_charges_e": {"Si11": 0.27, "Si12": -0.22, "Si158": 0.99, "Cl159": -0.08, "mean of all atoms": 0.04}, "gap_eV": {"r²SCAN+rVV10": 1.62, "HSE06-D3(BJ)": 2.05}, "dipole_e_Å": 0.12}, {"state": "the path's end", "is": "a minimum", "energy_eV": -2.44, "lengths_Å": {"Si158–Si12": 2.34, "Cl159–Si11": 2.08, "Si158–Cl159": 4.39}, "stiff_vibrations_per_cm": [2213], "bonded_neighbours_Å": {"Si11": "Cl159 2.08, Si27 2.35, Si23 2.35, Si12 2.42", "Si12": "Si158 2.34, Si28 2.36, Si24 2.37, Si11 2.42", "Si158": "H162 1.48, Cl161 2.05, Cl160 2.07, Si12 2.34", "Cl159": "Si11 2.08"}, "loewdin_charges_e": {"Si11": 0.38, "Si12": -0.05, "Si158": 0.8, "Cl159": -0.23, "mean of all atoms": 0.04}, "gap_eV": {"r²SCAN+rVV10": 1.97, "HSE06-D3(BJ)": 2.42}, "dipole_e_Å": -0.08}]}, "structures": {"about": "Positions in Å of the reacting groups and the atoms that hold them, with the vacuum along +z. The slab is periodic in its plane, so two bonded atoms may be printed a cell apart. The minima and saddles are r²SCAN+rVV10's.", "the path's start": "Si11 8.73 7.71 14.55; Si12 10.96 7.69 15.22; Si23 7.81 5.74 13.72; Si24 11.41 5.83 13.80; Si27 7.79 9.67 13.74; Si28 11.41 9.55 13.80; Si158 8.61 7.50 18.45; Cl159 7.08 7.65 17.08; Cl160 9.49 9.31 18.62; Cl161 7.79 6.96 20.23; H162 9.56 6.49 17.99", "the saddle": "Si11 8.63 7.71 14.67; Si12 10.93 7.69 15.19; Si23 7.80 5.74 13.73; Si24 11.42 5.83 13.80; Si27 7.79 9.67 13.74; Si28 11.42 9.56 13.80; Si158 9.75 7.27 18.00; Cl159 7.90 7.69 16.96; Cl160 10.76 8.96 18.49; Cl161 8.86 6.73 19.79; H162 10.38 6.02 17.57", "the path's end": "Si11 8.37 7.71 14.94; Si12 10.79 7.70 14.98; Si23 7.80 5.77 13.74; Si24 11.42 5.77 13.77; Si27 7.79 9.64 13.74; Si28 11.41 9.62 13.77; Si158 11.87 7.74 17.07; Cl159 7.49 7.68 16.82; Cl160 13.26 9.26 17.03; Cl161 10.61 8.07 18.65; H162 12.62 6.50 17.36"}, "run_times": ["relaxations with the learned potential PET-MAD and D3(BJ) (157 atoms): 91 s on 8 vCPUs (Intel Xeon).", "search for the step's paths with the learned potential PET-MAD and D3(BJ) (162 atoms): 2,768 s on 16 vCPUs (AMD EPYC).", "r²SCAN+rVV10 relaxation in our DFT code, with the learned potential PET-MAD choosing the steps, 7 runs (157 to 162 atoms): 59 to 243 s each on 16 vCPUs (AMD EPYC, Intel Xeon).", "r²SCAN+rVV10 single point in our DFT code, with a search for lower electronic states, 10 runs (157 to 162 atoms): 119 to 297 s each on 16 vCPUs (AMD EPYC, AMD EPYC 9755).", "r²SCAN+rVV10 relaxation of a molecule in our DFT code, with the learned potential PET-MAD choosing the steps (5 atoms): 15 s on 8 vCPUs (AMD EPYC).", "r²SCAN+rVV10 single point of a molecule in our DFT code, with a search for lower electronic states (5 atoms): 18 s on 8 vCPUs (AMD EPYC).", "r²SCAN+rVV10 search for saddles and their ends in our DFT code, with the learned potential PET-MAD choosing the steps (162 atoms): 1,041 s on 16 vCPUs (AMD EPYC).", "search for the lowest product with the learned potential PET-MAD and D3(BJ) (162 atoms): 204 s on 16 vCPUs (Intel Xeon).", "rev-vdW-DF2 single point in our DFT code, with a search for lower electronic states, 2 runs (157 to 162 atoms): 76 to 140 s each on 16 vCPUs (AMD EPYC, Intel Xeon).", "RPBE single point in our DFT code, with a search for lower electronic states, 2 runs (157 to 162 atoms): 56 to 100 s each on 16 vCPUs (AMD EPYC, Intel Xeon).", "HSE06-D3(BJ) single point in our DFT code, with a search for lower electronic states (162 atoms): 24 s on one H100.", "ωB97M-V single point in our DFT code, with a search for lower electronic states (162 atoms): 72 s on one H100.", "rev-vdW-DF2 single point of a molecule in our DFT code, with a search for lower electronic states (5 atoms): 12 s on 8 vCPUs (AMD EPYC).", "RPBE single point of a molecule in our DFT code, with a search for lower electronic states (5 atoms): 7 s on 8 vCPUs (AMD EPYC).", "HSE06-D3(BJ) single point of a molecule in our DFT code, with a search for lower electronic states (5 atoms): 16 s on 8 vCPUs (AMD EPYC).", "HSE06-D3(BJ) single point in our DFT code, with a search for lower electronic states (157 atoms): 25 s on one H200.", "rev-vdW-DF2 single points on 3 structures in our DFT code, with a search for lower electronic states (162 atoms): 416 s on 16 vCPUs (Intel Xeon).", "RPBE single points on 3 structures in our DFT code, with a search for lower electronic states (162 atoms): 309 s on 16 vCPUs (AMD EPYC).", "HSE06-D3(BJ) single points on 3 structures in our DFT code, with a search for lower electronic states (162 atoms): 62 s on one H200.", "r²SCAN+rVV10 force constants by finite differences in our DFT code, 4 runs (157 to 162 atoms): 1,025 to 2,176 s each on 16 vCPUs (AMD EPYC, Intel Xeon).", "r²SCAN+rVV10 force constants by finite differences in our DFT code (5 atoms): 65 s on 8 vCPUs (AMD EPYC)."]}